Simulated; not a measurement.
{"formula": "Mo2NiP3", "space_group": "C2/m", "property": "plasma frequency and Fermi velocity", "method": {"name": "r²SCAN", "program": "The DFT code and BoltzTraP2 26.3.1", "known_error": "In our tests on 28 metals, its plasma frequencies missed the measured ones by 13% in the median and were mostly too high, most of all in the magnets Fe and FeSn, at 1.7 and 2.6 times the measured."}, "notes": ["BoltzTraP2 interpolated the bands from 845 irreducible k-points. The sums over the Fermi surface are at 300 K, without spin–orbit coupling. The plasma frequency is Drude's, unscreened. All electrons are taken to have one mean free path λ, which isn't calculated. Correlations that make electrons heavier are left out."], "values": {"plasma_frequency_eV": 2.5, "rms_fermi_velocity_1e5_m_per_s": 2.73, "resistivity_times_mean_free_path_1e-16_ohm_m2": 23.1, "lowest_plasma_frequency_eV": 2.24, "highest_plasma_frequency_eV": 2.76, "resistivity_times_mean_free_path_along_best_axis_1e-16_ohm_m2": 19.3, "resistivity_times_mean_free_path_along_worst_axis_1e-16_ohm_m2": 28.5}, "structure": {"cell": {"a": 12.622, "b": 3.261, "c": 8.465, "beta": 105.25}, "sites": [["Mo", "4i", 0.1741, 0, 0.8717], ["Mo", "4i", 0.3238, 0, 0.6324], ["Ni", "2a", 0, 0, 0], ["Ni", "2d", 0, 0.5, 0.5], ["P", "4i", 0.0196, 0, 0.3085], ["P", "4i", 0.3173, 0, 0.3469], ["P", "4i", 0.3734, 0, 0.9398]], "relaxed_in": "r²SCAN", "starting_structure": "a calculated one from the Alexandria database"}, "ground_state": {"method": "r²SCAN", "program": "dft", "energy_above_hull_meV_per_atom": 74, "magnetic_order": "none"}, "notes_on_the_results": {"notes": ["The plasma frequency is 2.76 eV at 7° from [10−1], 2.47 at 16° from [101] and 2.24 along b, with a root mean square of 2.50. On their own k-mesh, these sums have 0.45 states per eV and atom at the Fermi level.", "The resistivity times λ is 19.3 × 10⁻¹⁶ Ω m² along [10−1], 23.4 at 22° from [101] and 28.5 along b, with a harmonic mean of 23.1."]}, "run_times": {"this_property": ["r²SCAN single point with band energies, 5 runs (12 atoms, 288 k-points): from 11 s (bands at 138 k-points) to 24 s (bands at 845 k-points) on 16 vCPUs (AMD EPYC), summing to 91 s.", "BoltzTraP2, band interpolation and Boltzmann transport, 3 runs (12 atoms, 7 bands): from 2 s (138 irreducible k-points) to 4 s (845 irreducible k-points) on 4 vCPUs (AMD EPYC), summing to 9 s.", "Together these used 25 vCPU-minutes."]}}